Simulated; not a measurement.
{"formula": "Ac6TcO12", "space_group": "R-3", "property": "band gap", "method": {"name": "HSE06, without phonons or spin–orbit coupling", "program": "dft", "known_error": "In our one test on a magnet of a 4d or 5d metal HSE06's gap was about 2 eV wider than the measured one, and in 44 magnetic insulators of 3d metals it missed by 0.7 eV on average."}, "notes": ["The least direct gap is taken within one spin.", "Spin–orbit coupling, which is left out, may change this gap.", "An atomic sphere holds only a third to three quarters of a 4d or 5d ion's spin.", "Coordinates of k are in the reciprocal axes of the conventional cell.", "The remaining notes are on the crystal's structure and ground state.", "r²SCAN can choose the wrong magnetic order, or give one to a crystal that really has none."], "caution": "Some of these results are doubtful; see the notes after them.", "values": {"band_gap_eV": 1.55, "gap_type": "indirect", "valence_top_at": "Γ", "conduction_bottom_at": "zone-boundary point k = (0, 1, 0.5)", "least_direct_gap_eV": 1.62, "least_direct_gap_at": "Γ", "band_gap_with_spin_orbit_eV": null, "sizes_of_the_largest_moments_within_atomic_spheres_μB": {"Tc": 0.58}}, "structure": {"cell": {"a": 10.623, "c": 10.237}, "sites": [["Ac", "18f", 0.0502, 0.2562, 0.6512], ["Tc", "3a", 0, 0, 0], ["O", "18f", 0.0396, 0.1711, 0.8974], ["O", "18f", 0.0409, 0.2291, 0.4064]], "relaxed_in": "r²SCAN", "starting_structure": "a calculated one from the Alexandria database"}, "ground_state": {"method": "r²SCAN", "program": "dft", "energy_above_hull_meV_per_atom": 28, "band_gap_eV": 0.28, "band_gap_with_spin_orbit_eV": 0.26, "magnetic_order": "ferromagnetic", "kind_of_order_is_decided_in_this_method": false}, "notes_on_the_results": {"notes": ["Both edges belong to the majority spin.", "HSE06 can hold up moments and open a false gap in a compound of a 4d or 5d metal that is really a metal, as many ruthenates and molybdates are.", "HSE06 with spin–orbit coupling isn't set up here for magnets. The change that the coupling makes in r²SCAN would leave a gap of 1.53 eV, but what it does to this partly filled shell there needn't hold in HSE06.", "The remaining notes are on the crystal's structure and ground state.", "The magnetic order is undecided, since the lowest states are too close to rank with confidence. The spins lie 7.0 Å or more apart and hardly couple, so they would be paramagnetic at all but the lowest temperatures.", "The gap depends on the order: in r²SCAN and on the same k-points, another state, with opposed spins and no net moment, has a gap that is 0.07 eV wider."]}, "run_times": {"this_property": ["HSE06 single point with band energies, 3 runs (19 atoms, 3×3×3 k-mesh, spin-polarised): from 80 s to 2.4 min (both of those: bands at 3 k-points) on 32 vCPUs (Intel Xeon), summing to 5.2 min."]}}